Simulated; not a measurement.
{"formula": "CaFe4Sb12", "space_group": "Im-3", "property": "relaxed structure and formation energy", "method": {"name": "r²SCAN", "program": "dft", "known_error": "On magnetic metals in our tests, it missed measured formation enthalpies by 0.08 eV per atom and volumes by 2% on average. Its competing phases and elements may have used one too. Put on one zero, their energies agreed within 0.13 meV per atom in nine of ten, but about one magnetic run in fifty ended in another state."}, "notes": ["A learned potential took the relaxation's first steps, and DFT finished it. No distortion of lower symmetry was looked for, except any that an order of spins or orbitals brings, so the crystal may be unstable against one.", "The values with spin–orbit coupling rest on a further run, with no atom moved and the spins started along c. All the others leave it out.", "The hull is built from a list of measured and predicted phases of these elements, in the same method. Most of those were relaxed by a learned potential and then loosely by DFT, which in a few left the potential's cell as it was.", "In our tests the cohesive energies of 22 transition metals missed by 0.4 eV per atom on average, and a compound carries its elements' errors in proportion.", "The states at the Fermi level are averaged over about 0.1 eV.", "Our list of phases has no other structure of this formula, so none was compared.", "r²SCAN puts the magnetic metals Cr, Fe and Co too low in energy beside many of their compounds, so one that has been made can seem unstable, most of all where that element is among its competing phases. In our tests, the formation energies of CoSb, Co₂P, Zr₂Co, HfCo₂, FeGe, FeSi and Cr₃Si lay about 0.1 to 0.2 eV per atom above measured ones, but those of Pt's alloys with Cr or Fe (CrPt₃, FePt, FePt₃ and Fe₃Pt) lay about as far below.", "r²SCAN can give a metal moments that are too large, or that the real one lacks, and can choose the wrong order."], "values": {"formation_energy_eV_per_atom": -0.082, "energy_above_hull_meV_per_atom": 47, "cohesive_energy_eV_per_atom": 3.1, "band_gap_eV": 0.0, "states_at_fermi_level_per_eV_per_atom": 0.25, "unenhanced_sommerfeld_coefficient_mJ_per_K2_per_mol_of_atoms": 0.6, "density_g_per_cm3": 7.36, "volume_Å3_per_atom": 22.9, "magnetic_order": "antiferromagnetic", "kind_of_order_is_decided_in_this_method": true, "net_moment_μB_per_formula_unit": 0.0, "formation_energy_with_spin_orbit_eV_per_atom": -0.079, "band_gap_with_spin_orbit_eV": 0.0, "states_at_fermi_level_with_spin_orbit_per_eV_per_atom": 0.26, "dimensions_of_bonding": 3, "is_polar": false, "nearest_neighbours_Å": {"Fe–Sb": 2.57, "Ca–Sb": 3.43}, "neighbours": {"Ca": "12 Sb at 3.43 Å [distorted icosahedron]", "Fe": "6 Sb at 2.57 Å [octahedron, angles 85 to 95°]", "Sb": "2 Fe at 2.57 Å (127° apart), 2 Sb at 2.94 and 3.01 Å and 1 Ca at 3.43 Å"}, "shortest_distances_of_other_pairs_Å": {"Ca–Fe": 3.98}, "lowest_mixture_of_other_formulas": [{"formula": "Sb", "share_of_atoms": 0.647}, {"formula": "Fe", "share_of_atoms": 0.235}, {"formula": "CaSb", "space_group": "P-62m", "share_of_atoms": 0.118, "formation_energy_eV_per_atom": -1.098, "structure_is_by_analogy": true}], "energy_above_that_mixture_meV_per_atom": 47}, "measured": ["Measurements find no magnetic order, down to 2 K, by magnetisation measurements (Leithe-Jasper et al., Physical Review Letters, 2003).", "The measured Weiss temperature is 54 K, from a fit above 200 K, by magnetic susceptibility, on a powder (Matsuoka et al., arXiv:cond-mat/0412094, 2004).", "The measured bulk modulus is 87 ± 6 GPa, at room temperature, by x-ray diffraction under pressure, on a powder (de Abrantes et al., arXiv:2203.14821, 2022).", "Measured: Sommerfeld coefficient 6.94 mJ/(K²·mol of atoms) (filled skutterudite, C/T extrapolated to 0 K).", "Measured: band gap 0 eV (filled skutterudite, a metal, no gap)."], "structure": {"cell": {"a": 9.199}, "sites": [["Ca", "2a", 0, 0, 0], ["Fe", "8c", 0.25, 0.25, 0.25], ["Sb", "24g", 0, 0.1598, 0.3364]], "relaxed_in": "r²SCAN", "before_relaxation": {"source": "a calculated one from the Materials Project", "space_group": "Im-3", "cell": {"a": 9.159}, "sites": [["Ca", "2a", 0, 0, 0], ["Fe", "8c", 0.25, 0.25, 0.25], ["Sb", "24g", 0, 0.1606, 0.3349]]}}, "notes_on_the_results": {"notes": ["The formation energy is relative to fcc Ca, ferromagnetic bcc Fe and rhombohedral Sb.", "The relaxed crystal is itself among the listed phases, one from the Materials Project, and the Materials Project or the COD lists a sample in its space group."]}, "run_times": {"relaxation_and_ground_state": ["r²SCAN single point, 6 runs (17 atoms): from 10 s (3×3×3 k-mesh, spin-polarised) to 24 s (108 k-points, spin-polarised, light settings) on 4 vCPUs (AMD EPYC), summing to 96 s.", "r²SCAN single point, 13 runs (spin-polarised): from 10 s (17 atoms, 5×5×5 k-mesh, light settings) to 30 s (34 atoms, 128 k-points) on 16 vCPUs (AMD EPYC), summing to 4.0 min.", "r²SCAN relaxation, 5 runs (spin-polarised): from 14 s (17 atoms, 5×5×5 k-mesh, 5 steps) to 40 s (34 atoms, 54 k-points, 6 steps) on 16 vCPUs (AMD EPYC), summing to 1.8 min.", "r²SCAN single point with band energies (34 atoms, 128 k-points, bands at 32 k-points, spin-polarised): 65 s on 16 vCPUs (AMD EPYC).", "r²SCAN single point with density of states (34 atoms, 32 k-points, 256-point k-mesh for the density of states, spin-polarised): 34 s on 16 vCPUs (AMD EPYC).", "r²SCAN+SOC single point with density of states (34 atoms, 32 k-points, 256-point k-mesh for the density of states): 47 min on 16 vCPUs (AMD EPYC).", "Together these used 15 vCPU-hours."]}}